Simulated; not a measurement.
{"formula": "UO2(OH)2", "space_group": "Cmce", "property": "surface energy and band edges", "of": {"face": "(1 1 1)", "termination": "H, with O at 0.34 Å beneath it as cut"}, "method": {"name": "r²SCAN+rVV10 on a slab, with HSE06 for the band edges that are marked so", "program": "dft", "known_error": "In our tests on ten faces, ionisation energies were on average 0.4 eV off in HSE06 and 0.8 in r²SCAN, and up to 1.1 and 1.7 too low (MgO), and seven faces' affinities 0.3 and 0.4 eV off on average, and up to 0.9 and 1.2; the surface energy is untested."}, "notes": ["Layers, chains or molecules can stay where the learned potential left them, with forces under the limit, so the outer atoms' moves are unsure.", "The cut isn't flat, but goes round some atoms.", "The cut breaks 9.2 U–O (2.45 Å) bonds per nm², besides 4.6 O–H (1.78 Å) contacts, for the two new faces together.", "The slab is bare and stoichiometric. A learned potential (PET-OMat) chose its cut and starting positions, from which r²SCAN+rVV10 relaxed it, with its middle held. A reconstruction may have been missed.", "The remaining notes are on the crystal's structure and ground state.", "Where empty 5f levels set the gap, that in r²SCAN+rVV10 can be far narrower than a hybrid functional's, and we haven't tested it against measurement.", "With spin–orbit coupling a gap in r²SCAN+rVV10 is usually too narrow, so it needn't be nearer the real one than the gap without."], "values": {"surface_energy_J_per_m2": 0.55, "ionisation_energy_eV": 6.97, "electron_affinity_eV": 4.8, "ionisation_energy_hse06_eV": 7.81, "electron_affinity_hse06_eV": 3.9, "gap_at_face_eV": 2.17, "tensile_surface_stress_averaged_over_directions_N_per_m": 1.3, "outer_atoms_move_out_from_slab_middle_A": {"H": 0.27}}, "structure": {"cell": {"a": 4.211, "b": 10.221, "c": 6.83}, "sites": [["U", "4a", 0, 0, 0], ["O", "8f", 0, 0.0707, 0.3501], ["O", "8f", 0, 0.1618, 0.9004], ["H", "8f", 0, 0.1665, 0.3548]], "relaxed_in": "r²SCAN+rVV10", "starting_structure": "a calculated one from the Materials Project", "slab": {"atoms": 84, "thickness_A": 20.3, "surface_cell": {"a": 5.53, "b": 8.02, "gamma": 78.5}}}, "ground_state": {"method": "r²SCAN+rVV10", "program": "dft", "energy_above_hull_meV_per_atom": 0, "magnetic_order": "none"}, "notes_on_the_results": {"notes": ["The band edges in HSE06 rest on its gap for the crystal, of 3.91 eV. Spin–orbit coupling, which is left out, may narrow this gap, as it does those of UO₃'s forms by 0.4 to 1.0 eV (Wei et al., 2025). Without it, HSE06's gaps for four of those are 0.3 to 1.3 eV wider than the measured ones. A uranyl group also absorbs light from about 2.5 eV (Skrodzki et al., 2018, Sci. Rep. 8, 11629), by an excitation within the group, which a band gap leaves out.", "The values leave out spin–orbit coupling, which takes the crystal's gap from 2.17 to 1.93 eV, and can move both band edges."]}, "run_times": {"this_property": ["The learned potential PET-OMat, first guess at the structure, which DFT may not use (14 atoms): 11 s on 4 vCPUs (AMD EPYC).", "The learned potential PET-OMat, screening and relaxations of candidate slabs, 3 runs (at most 128 atoms): from 58 s (1 face) to 11 min (13 faces) on 16 vCPUs, summing to 14 min.", "r²SCAN+rVV10 relaxation in a fixed cell, 6 runs (cell with vacuum): from 11 s (42 atoms, 12 k-points, 6 steps) to 29 s (84 atoms, 6 k-points, 5 steps) on 16 vCPUs (AMD EPYC), summing to 1.9 min.", "r²SCAN+rVV10 single point, 6 runs (cell with vacuum): from 10 s (42 atoms, 15 k-points) to 32 s (84 atoms, 12 k-points) on 16 vCPUs (AMD EPYC), summing to 1.7 min.", "r²SCAN+rVV10 single point, 6 runs: from 8 s (14 atoms, 75 k-points) to 30 s (28 atoms, 25 k-points, cell with vacuum) on 4 vCPUs (AMD EPYC), summing to 95 s.", "r²SCAN+rVV10 single point with band energies, 3 runs (cell with vacuum): from 25 s (56 atoms, 15 k-points, bands at 26 k-points) to 45 s (84 atoms, 12 k-points, bands at 29 k-points) on 16 vCPUs (AMD EPYC), summing to 1.8 min.", "r²SCAN+rVV10 single point with band energies, 2 runs (14 atoms, bands at 1 k-point): 8 s (48 k-points) and 10 s (108 k-points) on 4 vCPUs (AMD EPYC).", "HSE06 single point with band energies (14 atoms, 108 k-points, bands at 2 k-points): 50 s on 16 vCPUs (AMD EPYC).", "HSE06 single point, 3 runs (cell with vacuum): from 60 s (28 atoms, 9 k-points) to 11 min (56 atoms, 6 k-points) on 16 vCPUs (AMD EPYC), summing to 14 min.", "Together these used 9.4 vCPU-hours.", "These runs were for 3 cuts of its faces together."]}}